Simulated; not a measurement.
{"film": "amorphous In–Nb oxide (In:Nb = 5:1)", "defect": "one added H", "series": "Added H atoms in amorphous In–Nb oxide (In:Nb = 5:1), from site to site", "method": "Plane-wave PAW DFT in our DFT code, at the one k-point (¼, ¼, ¼) and at the film's own fixed lattice. r²SCAN found the structures, with the middle of a smooth cutoff at 330 eV in the searches and then at 540 eV. HSE06, DD-PBE0 and HISS are single points at those structures, at 510 eV. DD-PBE0 has 1/ε∞ = 0.242 of exact exchange, by the film's calculated ε∞, and HISS is a double range-separated hybrid. An even number of electrons was relaxed without spin, and then tested for a lower magnetic state in r²SCAN, but in the hybrids' single points only at saddles with a narrow gap, and where Nb has about a fifth or more of r²SCAN's highest filled level. \"HSE06, relaxed\" is no single point, but has each structure converged again in HSE06. At each charge DFT relaxed starting structures about the site, and for a full shell that stayed there a learned potential proposed more. The lowest form at the site was taken, which needn't be the lowest in the cell. Where hops were searched, it then settled, step by step, into any lower minimum that it reaches with its electrons kept, either over less than 0.2 eV or, if that minimum is no hop away, by a way no higher than its lowest hop. Values are for the settled form unless they say otherwise. No search was made for single electrons on one or two Nb ions, which r²SCAN may not hold. H was searched throughout one sphere, of radius 3.5 Å about an O, so its forms lie at different places. At +1 it's a hydroxyl. At −1 it was searched as H⁻ on metal, and separately as a hydroxyl beside two electrons that metals trap within 4.2 Å of the H, and a level takes the lower of those in each method unless it says otherwise. That second search mostly began by drawing two metals together as the O between them made way, or by making room for a lone pair on any Sn, Sb or Ge. It had no learned potential, hops or settling, so how fast its form arises is unknown, and charge 0 wasn't started from it. A formation energy has the Fermi level at the conduction edge, counts O from ½O₂ and H from ½H₂ at rest, and has Kumagai and Oba's correction for a charge's images. A level (q/q′) is the Fermi level at which those charges tie. Levels are counted from the same method's conduction edge in the perfect cell, with its atoms at rest, so a negative one is in the gap and a positive one in the band. That edge is at Γ, from a 2×2×2 mesh. Electrons that spread over more than a quarter of the atoms are the band's, and give no value. Atoms' shares and charges, lengths and harmonic wavenumbers are r²SCAN's. A free energy adds the ideal gas and three modes for each atom that comes or goes, and no other change in the film's vibrations or edges. To see whether the glass itself had relaxed, each full shell's form was undone, with any missing O put back in the best of up to 25 holes. A form one hop away wasn't, and may include such a gain. It's the end of one of the lowest few hops, and others may end lower. A metal counts as bonded to O and to H within 2.65 and 2.45 Å for In and 2.65 and 2.35 Å for Nb. A bond to O is broken or made if it passes that by 0.15 Å on both sides. Coordinates are in Å from the O, the vacant site, the H or the middle of two H.", "film's_making": "The film is modelled by 6 cubic and periodic cells of 160 atoms, with no surface and no hydrogen of their own. They're fully oxidised (In at +3, Nb at +5), so no cation dopes them, and they have no carriers. A learned potential cooled each from a melt, at 30 K/ps from 1,900 to 700 K, at no pressure. Its cations began mixed at random, and cells so small can't show whether they would separate. r²SCAN relaxed the cells to zero pressure, though a cube keeps a shear stress, mostly of 1 to 2 GPa, and aged them: it put a vacancy (neutral, and +2) or a proton at each O, or a hydride beside each metal atom, relaxed, undid that and relaxed again, and kept forms that were over 0.04 eV lower with no O–O or metal–metal bond. A wider search can still find lower ones. A sputtered or ALD film isn't made so, and its structure may differ.", "known_errors": "A random sample of defects was repeated, across some tens of amorphous oxides of In or Sn with various other cations. At the same structures, 34 r²SCAN levels differed in VASP by 0.03 eV, and 70 formation energies by 0.05 (root mean squares; 2 and 4% of the gap). From each method's conduction edge, 136 levels lay on average 0.53 eV higher in r²SCAN than in the RPA with G₀W₀'s edge, and 0.38 higher in HSE06 (20 and 14% of G₀W₀'s gap). DD-PBE0's and HISS's differed from the RPA's by 2 and 4% of it (root mean squares), though their gaps are 19 and 23% wider. None of those was a one-electron level, or that of a hydroxyl's own search. At 16 sites in ten oxides with other cations than In, Ga and Zn, about 50% more starts were added to r²SCAN's search for a hydroxyl at −1. Fourteen kept their energy within 0.05 eV. One came out 0.09 eV higher, and one 0.74 lower, which lowers its level by about a third of r²SCAN's gap. The following tests are of the same methods in amorphous In–Ga–Zn oxides. At 34 sites r²SCAN's search was repeated with twice the effort and another seed. Of their 60 forms, 49 kept their energy within 0.05 eV. Seven came out lower, by up to 0.4 eV (about 30% of r²SCAN's gap), and four higher, by up to 0.75. Forms in five compositions were relaxed again in cells eight times as large, in r²SCAN at the lower cutoff and with no new search. Some bare vacancies then gave their electrons to the band, and fell by 0.4 to 1.5 eV (30% of r²SCAN's gap or more), so the small cell can hold forms that a film wouldn't. They were all three neutral ones whose filled level lay within 0.3 eV of the conduction edge, three of 13 from there to 0.7, and seven of nine at +1 within 0.6, but none of 13 deeper forms. With electrons kept at the defect, 39 levels moved by 0.05 eV (root mean square; 4% of that gap), and 81 formation energies by 0.06, but 20 others, in which more than five atoms move over 0.5 Å, by 0.18 (15%). Those tests were made before the hydroxyl was searched at −1. With about twice the starts its energy stayed within 0.05 eV at 17 of 24 sites, fell at six, by up to 0.3 eV (about 25% of r²SCAN's gap), and rose at one, by 0.4. A site then also starts from the whole cell's other minima, which lowered about one in eight, by a median of 0.3 eV and up to 1.2. Others may be missed by as much. In cells eight times as large, 20 forms with two electrons trapped beside one H were relaxed again too. Five of the nine whose filled level lay over r²SCAN's conduction edge or within 0.3 eV of it gave them to the band, but none of 11 deeper ones. With their electrons kept, their levels moved by 0.05 eV (root mean square; 3% of r²SCAN's gap). With the hydroxyl, 13 r²SCAN levels differed in VASP by 0.02 eV (2% of the gap), and 11 lay on average 0.57 eV over the RPA's, HSE06's 0.36 over, DD-PBE0's 0.04 under and HISS's 0.06 over (19, 12, 1 and 2% of G₀W₀'s gap). The correction for images puts its whole charge at the H, which by a model of two point charges lowers its level by about 0.02 eV.", "lab_check": "Nothing that this method gives for defects in this film has been checked against measurements. Against six measured amorphous oxides with Sn or Mg, HSE06's gaps were on average 31% too narrow, and HISS's and DD-PBE0's 12 and 15% off (root mean squares). What follows is of the same method in oxides of In, Ga and Zn alone. We found no measured thermodynamic level or formation energy of this defect in an amorphous film, so those and their trends with composition are unchecked. r²SCAN and HSE06 make H a shallow donor in crystalline ZnO, In₂O₃ and β-Ga₂O₃, as H or muonium is observed to be, while DD-PBE0 and HISS put its (+1/−1) level 0.3 eV under β-Ga₂O₃'s conduction edge. In dense amorphous InGaZnO₄ each method makes the lowest H⁺ stabler than the lowest H⁻ up to the conduction edge, in all eight cells, and in HSE06 no neutral atom was stable at any of 58 sites, as measured carriers and muons imply. A hydroxyl beside two trapped electrons, which was searched after that check, is stabler than the cell's lowest H⁺ at the edge in one of them in DD-PBE0 and HISS, and in none in r²SCAN or HSE06. With no bar set, H⁻'s filled level there (at the 50 or so sites where it stood out from the valence band) was on average 27% shallower in HSE06 than a measured state that grows with H but may be OH's, and 3 to 6% deeper in HISS and DD-PBE0. Five of hydrogen's harmonic wavenumbers in crystalline ZnO and In₂O₃ were 5.3% from measured ones in r²SCAN (root mean square, with the stretches' anharmonicity taken out), which just misses our bar of 5%. HSE06's gap of amorphous InGaZnO₄ is 21% under measured ones, and DD-PBE0's and HISS's are 8 to 9% over.", "cell": {"atoms": "In50 Nb10 O100", "side_Å": 13.0, "film's_density_g/cm³": 6.45}, "site": "cell 3, site 90, an O that was chosen at random, apart from its cell's others", "cell's_gap_eV": {"r²SCAN": 1.59, "HSE06": 2.57, "DD-PBE0": 3.21, "HISS": 3.47, "HSE06, relaxed": 2.66}, "calculated_static_permittivity_in_the_correction": 19.2, "charges": [{"charge": "+1", "starting_structures": "55, of which 12 went to another place or bonding", "hydrogen_is": "a hydroxyl", "hydrogen": [{"nearest_O_Å": 0.971, "next_O_Å": 2.2, "between_those_O_Å": 3.03, "nearest_O's_metals": "Nb at 2.12 Å (5 O), In at 2.16 Å (6 O)", "Bader_charge_e": 0.62}], "from_the_chosen_site_Å": 2.57, "film's_change": {"furthest_move": "O by 0.18 Å"}, "atoms_within_3.5_Å_xyz": "H 0.00 0.00 0.00; O 0.21 0.68 -0.66; O -0.26 -0.31 2.16; O -1.47 -2.06 0.19; Nb 1.49 2.20 0.05; In 0.47 0.00 -2.70; O 1.18 2.00 1.77; Nb -1.59 -1.56 2.01; O 2.90 0.90 -0.46; O -0.62 -1.79 -2.47; O 2.40 -1.80 1.17; O 0.11 3.30 -0.84; O 2.16 -1.37 -2.39", "H's_wavenumbers_cm⁻¹": [3668, 784, 561], "formation_energy_eV": {"r²SCAN": -0.94, "HSE06": -0.82, "DD-PBE0": -0.52, "HISS": -0.55, "HSE06, relaxed": -0.78}, "of_which_the_images'_correction_in_r²SCAN_eV": 0.1, "to_add_for_a_free_energy_eV": {"for its H, against 0.05 bar of H₂": {"100 °C": 0.42, "250 °C": 0.54}}}, {"charge": "0", "searched_without": "any start from the hydroxyl beside trapped electrons, which with one electron may be a form too, and the lowest", "starting_structures": "2, of which 1 gave electrons to the conduction band", "hydrogen_is": "H on metal", "hydrogen": [{"nearest_O_Å": 1.868, "its_metals": "In at 2.03 Å (5 O), In at 2.21 Å (4 O)", "Bader_charge_e": -0.14}], "from_the_chosen_site_Å": 2.62, "film's_change": {"furthest_move": "In by 0.15 Å"}, "formation_energy_eV": {"r²SCAN": 2.19, "HSE06": 2.31, "DD-PBE0": 2.31, "HISS": 2.4}}, {"charge": "−1", "searched_as": "H⁻ on metal", "starting_structures": "45, of which 7 went to another place or bonding and 7 gave electrons to the conduction band", "hydrogen_is": "H on metal", "hydrogen": [{"nearest_O_Å": 2.275, "its_metals": "In at 1.91 Å (4 O), In at 1.91 Å (4 O), In at 2.10 Å (4 O)", "Bader_charge_e": -0.47}], "from_the_chosen_site_Å": 3.28, "film's_change": {"furthest_move": "O by 0.41 Å"}, "atoms_within_3.5_Å_xyz": "H 0.00 0.00 0.00; In -0.91 -0.86 -1.44; In 1.34 1.36 0.03; In 0.02 -1.23 1.71; O 0.77 0.72 2.02; O -1.42 -1.91 0.35; O 0.57 1.34 -1.97; O 0.99 -1.84 -1.70; O -2.24 0.78 -1.86; O 3.01 0.17 -0.32; O 1.95 -2.02 1.46; O -3.09 0.39 0.82; In 2.74 -1.95 -0.46", "H's_wavenumbers_cm⁻¹": [1557, 1169, 459], "highest_filled_Kohn–Sham_level_with_over_8%_on_H,_where_near_or_over_the_valence_edge_eV": {"r²SCAN": -1.5, "HSE06": -2.26, "DD-PBE0": -2.89, "HISS": -2.99, "HSE06, relaxed": -2.3}, "formation_energy_eV": {"r²SCAN": 0.99, "HSE06": 0.84, "DD-PBE0": 0.54, "HISS": 0.49, "HSE06, relaxed": 0.81}, "of_which_the_images'_correction_in_r²SCAN_eV": 0.08, "to_add_for_a_free_energy_eV": {"for its H, against 0.05 bar of H₂": {"100 °C": 0.31, "250 °C": 0.43}}}, {"charge": "−1", "searched_as": "a hydroxyl beside two trapped electrons", "starting_structures": "92, of which 43 gave electrons to the conduction band, 17 went to another place or bonding and 10 trapped their charge elsewhere in the film", "hydrogen_is": "a hydroxyl", "hydrogen": [{"nearest_O_Å": 0.985, "next_O_Å": 1.82, "between_those_O_Å": 2.75, "nearest_O's_metals": "In at 2.16 Å (4 O), In at 2.25 Å (5 O), In at 2.28 Å (5 O)", "Bader_charge_e": 0.62}], "trapped_electrons": {"of_the_highest_filled_level": "In with 3 O has 33% (and gains 0.85 e), In with 4 O has 11% (and gains 0.22 e)", "closest_of_those_metals": "In–In at 3.08 Å, against 3.67 in the perfect film"}, "from_the_chosen_site_Å": 1.96, "film's_change": {"furthest_move": "O by 1.81 Å", "move_over_0.5_Å": "3 O and 3 In", "bonds_broken": "5 In–O", "bonds_made": "6 In–O"}, "atoms_within_3.5_Å_xyz": "H 0.00 0.00 0.00; O 0.89 -0.33 -0.24; O -1.82 -0.03 0.04; In 0.27 -1.11 -2.29; O -0.54 -2.48 -0.80; In 1.10 -2.42 0.57; In 2.44 1.16 -0.50; O -0.71 1.91 1.98; Nb -2.08 0.72 1.83; O -1.00 0.55 -2.65; O -1.29 -0.74 2.65; In -2.43 -2.15 0.40; O 1.74 1.10 -2.59; In -2.86 0.13 -1.77", "H's_wavenumbers_cm⁻¹": [3358, 978, 866], "trapped_electrons'_Kohn–Sham_level_eV": {"r²SCAN": -0.9, "HSE06": -1.42, "DD-PBE0": -2.05, "HISS": -1.88, "HSE06, relaxed": -1.46}, "formation_energy_eV": {"r²SCAN": -0.12, "HSE06": -0.29, "DD-PBE0": -0.58, "HISS": -0.52, "HSE06, relaxed": -0.32}, "of_which_the_images'_correction_in_r²SCAN_eV": 0.05, "relaxed_at_+1,_in_r²SCAN_at_the_lower_cutoff": {"over_the_form_given_at_+1_eV": 0.43, "film's_furthest_atom_from_its_first_place_Å": 1.1}}], "level_(+1/−1)_from_the_conduction_edge_eV": {"r²SCAN": 0.41, "HSE06": 0.27, "DD-PBE0": -0.03, "HISS": 0.01, "HSE06, relaxed": 0.23}, "that_level_with_each_form_at_−1_eV": {"searched as H⁻ on metal": {"r²SCAN": 0.96, "HSE06": 0.83, "DD-PBE0": 0.53, "HISS": 0.52, "HSE06, relaxed": 0.8}, "searched as a hydroxyl beside two trapped electrons": {"r²SCAN": 0.41, "HSE06": 0.27, "DD-PBE0": -0.03, "HISS": 0.01, "HSE06, relaxed": 0.23}}, "stable_charge_at_the_conduction_edge,_before_any_hop": {"r²SCAN": "+1", "HSE06": "+1", "DD-PBE0": "−1", "HISS": "+1", "HSE06, relaxed": "+1"}, "those_methods_agree_on_it": false, "notes": ["At charge 0, in relaxed HSE06, the electrons lie in the conduction band, so there is no value.", "At charge 0, the program warns of gap_may_close in relaxed HSE06.", "At charge 0, relaxing in HSE06 led to another structure, with a move of 1.3 Å, so that has no value.", "In the second form at −1, the film doesn't go back once the defect is undone, but in r²SCAN stays 1.33 eV over where it began."], "note_on_the_runs": "A run of rough relaxations has up to four, with the time of all and the steps of the longest.", "run_times": ["rough r²SCAN relaxations of a search, in our DFT code, 57 runs (160 to 161 atoms): 78 to 2,997 s each on 4 vCPUs (AMD EPYC, AMD EPYC 9755, Intel Xeon).", "relaxations with a learned potential, and not DFT, 2 runs (161 atoms): 5 to 7 s each on one shared H100.", "r²SCAN relaxation and single point, in our DFT code, 6 runs (160 to 161 atoms): 231 to 383 s each on 8 vCPUs (AMD EPYC, Intel Xeon 6975P-C).", "single points in HSE06, DD-PBE0, HISS, with the search for lower states, in our DFT code, 5 runs (160 to 161 atoms): 47 to 115 s each on one H100.", "HSE06 relaxation and single point, in our DFT code, 2 runs (161 atoms): 465 to 508 s each on 16 vCPUs (AMD EPYC).", "r²SCAN force constants by finite differences, in our DFT code, 3 runs (161 atoms): 226 to 550 s each on 8 vCPUs (AMD EPYC, Intel Xeon 6975P-C).", "HSE06 relaxation and single point, in our DFT code, 3 runs (160 to 161 atoms): 26 to 84 s each on one H100.", "the molecule H₂ in each method, in our DFT code (2 atoms): 97 s on 8 vCPUs (AMD EPYC).", "single points in r²SCAN, HSE06, DD-PBE0, HISS, with the search for lower states, in our DFT code (160 atoms): 131 s on one H100.", "single points in HSE06, with the search for lower states, in our DFT code (160 atoms): 38 s on one H100."]}